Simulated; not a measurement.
{"formula": "Dy6FeSb2", "space_group": "P-62m", "property": "shifts of the vibrations at Γ with pressure", "method": {"name": "harmonic modes at Γ, from force constants by displacements in r²SCAN+rVV10, in cells with 2% less and more volume, with the shape and atoms relaxed, in the same magnetic order", "program": "Our DFT code, with our own scripts for the modes and their slopes", "known_error": "In our only test on a metal, Sb, the slope was nearly twice the measured one, while in 14 insulators without moments, half of 62 measured slopes, all under 10 cm⁻¹ per GPa, were met within 0.4."}, "notes": ["A Grüneisen parameter is −d ln ν/d ln V, and a slope is that times the frequency over the bulk modulus, both at zero pressure and 0 K.", "In our tests, two codes' Grüneisen parameters differed by up to 0.15 for lines above 170 cm⁻¹, and mostly by up to 0.4 for those from 90 to 150, and none under 90 was compared. For a line near 90 cm⁻¹ that pressure softens fast, they were −5.9 and −4.4.", "In our tests on 20 non-magnetic metals in r²SCAN, 1.5 times the k-points along each axis changed the highest line's Grüneisen parameter by 3% or less in 18, and by 10 and 14% in the other two.", "The k-points can move a metal's low modes far: in our tests a denser mesh raised one by half in one metal, and made a large imaginary one real in another.", "Our tests of these vibrations against measurement had no crystal with a partly filled 4f shell in the core.", "The values leave out spin–orbit coupling.", "The remaining notes are on the crystal's structure and ground state.", "Dy is calculated as trivalent, with its 4f electrons held in the core, so their moment and levels are left out. Its PAW file is pslibrary's, regenerated with an added f projector that was set by agreement with VASP.", "r²SCAN puts the magnetic metals Cr, Fe and Co too low in energy beside many of their compounds, so one that has been made can seem unstable, most of all where that element is among its competing phases.", "The ground state's values with spin–orbit coupling are our DFT code's without it, plus the changes that VASP finds in r²SCAN, since our DFT code can't add it with our PAW files that hold 4f electrons in the core.", "r²SCAN+rVV10 can give a metal moments that are too large, or that the real one lacks, and can choose the wrong order."], "caution": "Some of these results are doubtful; see the notes after them.", "structure": {"cell": {"a": 8.176, "c": 4.123}, "sites": [["Dy", "3f", 0.4035, 0, 0], ["Dy", "3g", 0.7623, 0, 0.5], ["Fe", "1a", 0, 0, 0], ["Sb", "2d", "1/3", "2/3", 0.5]], "relaxed_in": "r²SCAN+rVV10", "starting_structure": "a measured one from the Crystallography Open Database"}, "values": {"highest_mode_slope_cm-1_per_GPa": 2.4, "highest_mode_gruneisen_parameter": 0.74, "least_gruneisen_parameter_of_modes_from_50_cm-1": 0.5, "modes": [{"frequency_cm-1": 69, "symmetry": "E′", "allowed_in": "Raman and infrared", "gruneisen_parameter": 1.1, "slope_cm-1_per_GPa": 1.2, "kinetic_energy_and_motion": "Dy 68%, Fe 16%, Sb 15%"}, {"frequency_cm-1": 79, "symmetry": "A2′", "allowed_in": "neither Raman nor infrared", "gruneisen_parameter": 1.6, "slope_cm-1_per_GPa": 1.9, "kinetic_energy_and_motion": "Dy 100%"}, {"frequency_cm-1": 81, "symmetry": "A1′", "allowed_in": "Raman", "gruneisen_parameter": 1.3, "slope_cm-1_per_GPa": 1.7, "kinetic_energy_and_motion": "Dy 100%"}, {"frequency_cm-1": 83, "symmetry": "A2″", "allowed_in": "infrared", "gruneisen_parameter": 0.5, "slope_cm-1_per_GPa": 0.6, "kinetic_energy_and_motion": "Dy 52%, Sb 42%"}, {"frequency_cm-1": 86, "symmetry": "E′", "allowed_in": "Raman and infrared", "gruneisen_parameter": 1.7, "slope_cm-1_per_GPa": 2.2, "kinetic_energy_and_motion": "Dy 85%"}, {"frequency_cm-1": 89, "symmetry": "E″", "allowed_in": "Raman", "gruneisen_parameter": 0.5, "slope_cm-1_per_GPa": 0.7, "kinetic_energy_and_motion": "Dy 100%"}, {"frequency_cm-1": 96, "symmetry": "E″", "allowed_in": "Raman", "gruneisen_parameter": 1.3, "slope_cm-1_per_GPa": 1.9, "kinetic_energy_and_motion": "Dy 100%"}, {"frequency_cm-1": 99, "symmetry": "A1″", "allowed_in": "neither Raman nor infrared", "gruneisen_parameter": 1.8, "slope_cm-1_per_GPa": 2.7, "kinetic_energy_and_motion": "Sb 100%; stretches Dy–Sb"}, {"frequency_cm-1": 109, "symmetry": "E′", "allowed_in": "Raman and infrared", "gruneisen_parameter": 1.5, "slope_cm-1_per_GPa": 2.5, "kinetic_energy_and_motion": "Dy 73%, Sb 26%"}, {"frequency_cm-1": 119, "symmetry": "A2′", "allowed_in": "neither Raman nor infrared", "gruneisen_parameter": 1.3, "slope_cm-1_per_GPa": 2.4, "kinetic_energy_and_motion": "Dy 100%"}, {"frequency_cm-1": 125, "symmetry": "A2″", "allowed_in": "infrared", "gruneisen_parameter": 2.0, "slope_cm-1_per_GPa": 3.9, "kinetic_energy_and_motion": "Dy 61%, Sb 39%; stretches Dy–Sb"}, {"frequency_cm-1": 125, "symmetry": "A1′", "allowed_in": "Raman", "gruneisen_parameter": 1.7, "slope_cm-1_per_GPa": 3.2, "kinetic_energy_and_motion": "Dy 100%"}, {"frequency_cm-1": 131, "symmetry": "E′", "allowed_in": "Raman and infrared", "gruneisen_parameter": 1.7, "slope_cm-1_per_GPa": 3.4, "kinetic_energy_and_motion": "Sb 61%, Dy 25%; stretches Dy–Sb"}, {"frequency_cm-1": 137, "symmetry": "E′", "allowed_in": "Raman and infrared", "gruneisen_parameter": 1.8, "slope_cm-1_per_GPa": 3.8, "kinetic_energy_and_motion": "Sb 65%, Dy 35%; stretches Dy–Sb"}, {"frequency_cm-1": 157, "symmetry": "E′", "allowed_in": "Raman and infrared", "gruneisen_parameter": 1.2, "slope_cm-1_per_GPa": 2.9, "kinetic_energy_and_motion": "Fe 57%, Dy 36%"}, {"frequency_cm-1": 209, "symmetry": "A2″", "allowed_in": "infrared", "gruneisen_parameter": 0.74, "slope_cm-1_per_GPa": 2.4, "kinetic_energy_and_motion": "Fe 89%"}], "bulk_modulus_GPa": 65, "percent_change_of_axes_for_1_percent_of_volume": {"a": 0.28, "c": 0.43}}, "ground_state": {"method": "r²SCAN+rVV10", "program": "our DFT code", "energy_above_hull_meV_per_atom": 20, "magnetic_order_without_4f_moments": "ferrimagnetic", "kind_of_order_is_decided_in_this_method": false}, "notes_on_the_results": {"notes": ["If it's really a metal, free electrons largely hide the infrared lines.", "Its harmonic spectrum, by frozen waves, isn't settled, since shifts of the atoms by about 0.003 Å changed the energy or the moments by more than harmonic forces allow. So its stability isn't known, and the same may have spoilt the numbers here.", "The remaining notes are on the crystal's structure and ground state.", "The magnetic order is undecided, since the lowest states are too close to rank with confidence.", "Its lanthanide's own metal may have a lower magnetic order or stacking than we have counted, which could raise the energy above the hull slightly."]}, "run_times": {"this_property": ["Our DFT code, r²SCAN+rVV10 relaxation in a fixed cell, 5 runs (9 atoms, 432 k-points, spin-polarised): from 43 s (2 steps) to 73 s (3 steps) on 16 vCPUs (AMD EPYC), summing to 5.0 min.", "Our DFT code, r²SCAN+rVV10 finite-difference Γ-point phonons with their ground state, 3 runs (9 atoms, 432 k-points, spin-polarised): 11 to 40 min each on 16 vCPUs, summing to 75 min.", "Together these used 21 vCPU-hours."]}}